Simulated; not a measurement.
{"material": "Ni₅Ga₃ on Si(001)", "family": "metallic compounds on silicon and germanium", "design": {"semiconductor": "Si", "face": "(001)", "contact": "Ni5Ga3"}, "name": "Ni₅Ga₃ on Si(001)", "semiconductor": "Si", "semiconductor_face": "(001)", "contact": "Ni5Ga3", "contact_structure": "relaxed from COD 1523251", "contact_space_group": "Cmmm", "spin": "none, so any magnetic order is left out", "terminating_element": null, "segregated_element": null, "method": "Periodic cells of alternating semiconductor and contact, each with two interfaces and its own orientation of the contact, which takes the strain. The learned potential PET-MAD chose each cell's endings and arrangement. Our DFT code then relaxed all but the semiconductor's middle in r²SCAN (PAW, 480 eV). A barrier joins r²SCAN's Fermi level to the bulk's HSE06 band edges through the electrostatic potential in that middle, with spin–orbit coupling in the valence edge. It and the interface energy are means of the cell's two interfaces. The interface energy is against the bulk semiconductor and the strained contact, whose strain energy is the learned potential's, at the chemical potentials given, and against the pure element for any added atoms. A relaxation has settled once its forces are under 0.12 eV/Å and the next step promises under 0.03 eV, or once they are under 0.35 eV/Å and two steps have gained under 0.03 eV.", "check_against_measurements": {"summary": "This method failed its comparison with measurements on such contacts. Against published barriers of 12 compound contacts on Si and Ge, half of them sputtered nitrides and most with one reading, it was 0.30 eV off (root mean square). The difference between two contacts was 0.36 eV off, which is worse than the 0.26 eV of predicting none, and had the right sign in only 7 of 18 pairs that differ by 0.2 eV or more. Three of the nitrides, including the worst miss, had an amorphous layer at the interface, which the calculation lacks, but it fails without them too. SiGe and interface energies are unchecked. So these values are this method's, and aren't known to be a real contact's.", "properties": {}}, "notes": ["every interface is clean and at 0 K; the search lets the outer 3 to 4 Å of each crystal mix, which for a reactive metal can take up most or all of the contact, as that may be only 11 Å thick", "the search is short and can miss the lowest arrangement, and the barriers have no image lowering or band bending", "the k-mesh is shifted to leave out the zone's centre, so states at a band's very edge aren't sampled; a negative barrier means that the Fermi level lies in the band, and its size is rough", "VASP supplied the band edges' small steps from the k-mesh to the true extrema, and the spin–orbit shift"], "caution": "Some of these results are doubtful; see the notes after them.", "electron_barrier_eV": 0.48, "hole_barrier_eV": 0.64, "hse06_band_gap_eV": 1.12, "interface_energy_J_per_m2": 0.05, "values_are": "means over the cells", "cells_without_a_result": 0, "barrier_standard_error_eV": 0.14, "barrier_standard_error_is": "from the 0.14 eV by which such a contact's cells usually scatter", "chemical_potentials_against_the_elements_eV": {"Si": 0.0, "Ni": -0.29, "Ga": -0.48}, "cells": [{"contact_face": "(100)", "contact_strains_percent": [4.0, 3.4], "area_angstrom2": 59.2, "formula": "Ga24Ni50Si73", "electron_barrier_eV": 0.48, "hole_barrier_eV": 0.64, "interface_energy_J_per_m2": 0.05, "k_mesh": [4, 4, 1], "largest_force_eV_per_angstrom": 0.049, "relaxation_settled": true, "thickest_mixed_layer_angstrom": 1.6, "contact_atoms": 74, "contact_atoms_over_3.6_angstrom_from_the_semiconductors": 39, "structure_from_the_learned_potential": {"lattice_angstrom": [[7.693, 0.0, 0.0], [0.0, 7.693, 0.0], [0.029, -2.01, 37.982]], "species": ["Ni", "Ni", "Ga", "Ga", "Ga", "Ga", "Ni", "Ga", "Ga", "Ni", "Ni", "Ni", "Ni", "Ni", "Ni", "Si", "Si", "Si", "Si", "Si", "Ni", "Ni", "Ni", "Si", "Si", "Si", "Si", "Si", "Si", "Si", "Si", "Si", "Si", "Si", "Si", "Si", "Si", "Si", "Si", "Si", "Si", "Si", "Si", "Si", "Si", "Si", "Si", "Si", "Si", "Si", "Si", "Si", "Si", "Si", "Si", "Si", "Si", "Si", "Si", "Si", "Si", "Si", "Si", "Si", "Si", "Si", "Si", "Si", "Si", "Si", "Si", "Si", "Si", "Si", "Si", "Si", "Si", "Si", "Si", "Si", "Si", "Si", "Si", "Si", "Si", "Si", "Si", "Ni", "Ni", "Ni", "Ni", "Si", "Si", "Si", "Si", "Ni", "Ni", "Ni", "Ni", "Ni", "Ni", "Ga", "Ga", "Ga", "Ga", "Ni", "Ga", "Ni", "Ga", "Ni", "Ni", "Ni", "Ni", "Ni", "Ni", "Ni", "Ni", "Ga", "Ga", "Ni", "Ni", "Ga", "Ga", "Ga", "Ga", "Ni", "Ni", "Ni", "Ni", "Ni", "Ni", "Ni", "Ni", "Ga", "Ga", "Ni", "Ni", "Ga", "Ga", "Ga", "Ga", "Ni", "Ni", "Ni", "Ni", "Ni", "Ni"], "cartesian_positions_angstrom": [[2.036, 7.672, -15.722], [5.895, 7.667, -15.708], [3.985, 7.633, -14.394], [2.014, 2.045, -14.391], [2.068, 5.602, -14.368], [0.093, 0.008, -14.376], [3.932, 3.867, -14.273], [5.94, 2.144, -14.191], [5.919, 5.494, -14.149], [0.293, 3.79, -14.054], [2.049, 0.017, -13.011], [5.86, 7.631, -12.905], [3.842, 1.928, -12.758], [0.286, 5.874, -12.642], [3.798, 5.658, -12.538], [2.205, 3.756, -12.54], [4.974, 3.794, -12.184], [7.306, 3.839, -11.86], [0.109, 0.22, -11.639], [3.938, 0.031, -11.548], [5.684, 1.571, -11.097], [2.052, 1.57, -11.068], [2.118, 6.462, -10.904], [7.647, 5.756, -10.33], [3.89, 5.159, -10.24], [0.03, 2.206, -10.21], [3.853, 2.643, -10.187], [5.764, 5.757, -8.927], [1.886, 5.744, -8.83], [1.956, 1.921, -8.815], [5.765, 1.937, -8.826], [5.74, 7.671, -7.523], [5.813, 3.879, -7.492], [1.917, 7.673, -7.475], [1.93, 3.843, -7.475], [3.872, 3.854, -6.13], [3.84, -0.003, -6.121], [0.015, 3.846, -6.108], [-0.024, -0.002, -6.134], [3.846, 5.77, -4.76], [3.846, 1.923, -4.76], [0.0, 5.77, -4.76], [0.0, 1.923, -4.76], [5.77, 1.923, -3.4], [5.77, 5.77, -3.4], [1.923, 1.923, -3.4], [1.923, 5.77, -3.4], [5.77, 3.846, -2.04], [5.77, 7.693, -2.04], [1.923, 3.846, -2.04], [1.923, 7.693, -2.04], [0.0, 0.0, -0.68], [0.0, 3.846, -0.68], [3.846, 0.0, -0.68], [3.846, 3.846, -0.68], [0.0, 1.923, 0.68], [0.0, 5.77, 0.68], [3.846, 1.923, 0.68], [3.846, 5.77, 0.68], [1.923, 5.77, 2.04], [1.923, 1.923, 2.04], [5.77, 5.77, 2.04], [5.77, 1.923, 2.04], [1.923, 7.693, 3.4], [1.923, 3.846, 3.4], [5.77, 7.693, 3.4], [5.77, 3.846, 3.4], [3.846, 3.846, 4.76], [3.846, 0.0, 4.76], [0.0, 3.846, 4.76], [0.0, 0.0, 4.76], [3.849, 5.76, 6.124], [3.814, 1.93, 6.141], [7.712, 5.771, 6.098], [7.707, 1.921, 6.127], [5.767, 1.909, 7.462], [5.804, 5.755, 7.457], [1.916, 5.746, 7.488], [1.901, 1.915, 7.563], [5.772, 7.671, 8.799], [5.822, 3.828, 8.818], [1.906, 7.633, 8.87], [1.799, 3.862, 8.925], [3.863, 4.58, 9.884], [3.921, 7.023, 10.24], [7.642, 6.973, 10.309], [7.613, 4.466, 10.356], [5.858, 0.527, 10.951], [1.942, 0.148, 11.085], [5.582, 3.487, 11.094], [2.271, 3.81, 11.329], [0.079, 1.801, 11.487], [3.917, 1.929, 11.651], [1.201, 5.738, 12.184], [3.992, 5.135, 12.22], [6.211, 5.769, 12.25], [4.037, 7.454, 12.541], [0.06, 3.747, 12.573], [0.094, 7.645, 12.754], [1.995, 1.816, 12.888], [5.9, 1.834, 12.979], [5.889, 4.03, 14.139], [2.132, 3.973, 14.146], [2.126, 7.346, 14.202], [5.897, 7.313, 14.211], [0.224, 5.637, 14.262], [3.962, 1.809, 14.32], [4.019, 5.642, 14.349], [0.131, 1.861, 14.395], [5.879, 1.84, 15.663], [2.078, 1.839, 15.667], [4.005, 7.576, 15.856], [0.158, 7.558, 15.798], [4.008, 3.744, 15.856], [0.157, 3.786, 15.852], [5.952, 5.65, 16.011], [2.08, 5.648, 16.0], [5.94, 0.127, 17.392], [2.068, 0.13, 17.4], [3.996, 1.818, 17.415], [0.152, 1.814, 17.385], [5.929, 3.515, 17.412], [2.08, 3.514, 17.417], [4.009, 5.662, 17.409], [0.167, 5.687, 17.427], [5.927, 5.671, 18.805], [2.091, 5.671, 18.809], [4.006, 3.742, 18.986], [0.159, 3.748, 18.966], [4.005, 7.585, 18.97], [0.156, 7.595, 18.998], [5.923, 1.814, 19.142], [2.087, 1.816, 19.159], [5.942, 3.968, 20.538], [2.072, 3.966, 20.546], [4.004, 5.672, 20.564], [0.155, 5.662, 20.567], [5.922, 7.364, 20.545], [2.084, 7.369, 20.552], [4.022, 1.806, 20.552], [0.145, 1.834, 20.523], [5.956, 1.833, 22.02], [2.065, 1.824, 21.926], [4.043, 7.625, 22.132], [0.112, 7.65, 22.133], [4.044, 3.701, 22.084], [0.125, 3.682, 22.156]]}, "structure_relaxed_in_r2scan": {"lattice_angstrom": [[7.693, 0.0, 0.0], [0.0, 7.693, 0.0], [0.029, -2.016, 37.986]], "species": ["Ni", "Ni", "Ga", "Ga", "Ga", "Ga", "Ni", "Ga", "Ga", "Ni", "Ni", "Ni", "Ni", "Ni", "Ni", "Si", "Si", "Si", "Si", "Si", "Ni", "Ni", "Ni", "Si", "Si", "Si", "Si", "Si", "Si", "Si", "Si", "Si", "Si", "Si", "Si", "Si", "Si", "Si", "Si", "Si", "Si", "Si", "Si", "Si", "Si", "Si", "Si", "Si", "Si", "Si", "Si", "Si", "Si", "Si", "Si", "Si", "Si", "Si", "Si", "Si", "Si", "Si", "Si", "Si", "Si", "Si", "Si", "Si", "Si", "Si", "Si", "Si", "Si", "Si", "Si", "Si", "Si", "Si", "Si", "Si", "Si", "Si", "Si", "Si", "Si", "Si", "Si", "Ni", "Ni", "Ni", "Ni", "Si", "Si", "Si", "Si", "Ni", "Ni", "Ni", "Ni", "Ni", "Ni", "Ga", "Ga", "Ga", "Ga", "Ni", "Ga", "Ni", "Ga", "Ni", "Ni", "Ni", "Ni", "Ni", "Ni", "Ni", "Ni", "Ga", "Ga", "Ni", "Ni", "Ga", "Ga", "Ga", "Ga", "Ni", "Ni", "Ni", "Ni", "Ni", "Ni", "Ni", "Ni", "Ga", "Ga", "Ni", "Ni", "Ga", "Ga", "Ga", "Ga", "Ni", "Ni", "Ni", "Ni", "Ni", "Ni"], "cartesian_positions_angstrom": [[2.031, 7.678, -15.719], [5.886, 7.679, -15.709], [3.984, 7.64, -14.385], [2.008, 2.06, -14.367], [2.065, 5.599, -14.377], [0.082, 0.015, -14.368], [3.942, 3.869, -14.265], [5.929, 2.139, -14.168], [5.92, 5.5, -14.166], [0.26, 3.786, -14.094], [2.042, 0.031, -13.006], [5.846, 7.583, -12.88], [3.834, 1.96, -12.71], [0.307, 5.856, -12.663], [3.795, 5.686, -12.564], [2.196, 3.778, -12.502], [4.955, 3.815, -12.159], [7.274, 3.854, -11.892], [0.102, 0.194, -11.611], [3.928, 0.036, -11.533], [5.712, 1.534, -11.084], [2.044, 1.558, -11.045], [2.112, 6.478, -10.905], [7.658, 5.742, -10.337], [3.88, 5.171, -10.262], [0.036, 2.238, -10.246], [3.862, 2.629, -10.207], [5.757, 5.768, -8.946], [1.885, 5.735, -8.829], [1.953, 1.912, -8.816], [5.772, 1.94, -8.84], [5.746, 7.672, -7.532], [5.814, 3.884, -7.508], [1.914, 7.665, -7.473], [1.933, 3.834, -7.476], [3.875, 3.852, -6.136], [3.846, -0.002, -6.125], [0.014, 3.845, -6.115], [-0.026, -0.003, -6.133], [3.846, 5.77, -4.76], [3.846, 1.923, -4.76], [0.0, 5.77, -4.76], [0.0, 1.923, -4.76], [5.77, 1.923, -3.4], [5.77, 5.77, -3.4], [1.923, 1.923, -3.4], [1.923, 5.77, -3.4], [5.77, 3.846, -2.04], [5.77, 7.693, -2.04], [1.923, 3.846, -2.04], [1.923, 7.693, -2.04], [0.0, 0.0, -0.68], [0.0, 3.846, -0.68], [3.846, 0.0, -0.68], [3.846, 3.846, -0.68], [0.0, 1.923, 0.68], [0.0, 5.77, 0.68], [3.846, 1.923, 0.68], [3.846, 5.77, 0.68], [1.923, 5.77, 2.04], [1.923, 1.923, 2.04], [5.77, 5.77, 2.04], [5.77, 1.923, 2.04], [1.923, 7.693, 3.4], [1.923, 3.846, 3.4], [5.77, 7.693, 3.4], [5.77, 3.846, 3.4], [3.846, 3.846, 4.76], [3.846, 0.0, 4.76], [0.0, 3.846, 4.76], [0.0, 0.0, 4.76], [3.857, 5.764, 6.136], [3.81, 1.928, 6.134], [7.714, 5.771, 6.103], [7.704, 1.922, 6.124], [5.761, 1.912, 7.452], [5.817, 5.754, 7.474], [1.916, 5.753, 7.491], [1.898, 1.92, 7.553], [5.77, 7.687, 8.802], [5.842, 3.814, 8.827], [1.895, 7.647, 8.873], [1.811, 3.866, 8.914], [3.874, 4.588, 9.883], [3.922, 7.029, 10.23], [7.668, 6.99, 10.342], [7.627, 4.484, 10.389], [5.874, 0.543, 10.952], [1.973, 0.238, 11.082], [5.584, 3.464, 11.089], [2.232, 3.804, 11.268], [0.076, 1.816, 11.502], [3.901, 1.903, 11.647], [1.24, 5.73, 12.226], [4.011, 5.104, 12.222], [6.243, 5.776, 12.168], [4.053, 7.417, 12.518], [0.055, 3.755, 12.588], [0.116, 7.636, 12.748], [1.985, 1.834, 12.909], [5.894, 1.813, 12.987], [5.89, 4.053, 14.14], [2.109, 3.957, 14.194], [2.126, 7.354, 14.227], [5.897, 7.264, 14.191], [0.229, 5.627, 14.276], [3.96, 1.803, 14.328], [3.985, 5.632, 14.339], [0.121, 1.871, 14.405], [5.872, 1.827, 15.672], [2.073, 1.825, 15.676], [4.008, 7.58, 15.87], [0.142, 7.573, 15.781], [4.008, 3.73, 15.839], [0.142, 3.78, 15.881], [5.944, 5.652, 16.029], [2.072, 5.65, 16.019], [5.944, 0.131, 17.4], [2.054, 0.13, 17.401], [3.993, 1.824, 17.432], [0.146, 1.81, 17.407], [5.918, 3.505, 17.415], [2.079, 3.505, 17.417], [4.001, 5.649, 17.409], [0.159, 5.696, 17.428], [5.919, 5.669, 18.807], [2.085, 5.671, 18.809], [4.0, 3.745, 18.998], [0.152, 3.752, 18.973], [3.999, 7.576, 18.956], [0.153, 7.59, 19.023], [5.927, 1.814, 19.164], [2.072, 1.813, 19.171], [5.936, 3.966, 20.552], [2.067, 3.966, 20.544], [3.999, 5.675, 20.571], [0.147, 5.665, 20.577], [5.91, 7.364, 20.554], [2.086, 7.366, 20.553], [4.016, 1.796, 20.549], [0.14, 1.83, 20.55], [5.932, 1.828, 22.022], [2.075, 1.818, 21.931], [4.032, 7.613, 22.151], [0.11, 7.634, 22.149], [4.031, 3.707, 22.086], [0.13, 3.696, 22.154]]}}], "notes_on_the_results": {"notes": ["the chemical potentials given are in the middle of the range that the two crystals allow; the search could add or remove atoms at those, as if from a reservoir, and the interface energy includes what that gained; had the two crystals been their only source, with pure elements left over, the same cells would give about 0.4 J/m², or less if those elements reacted in turn", "in its cell the two crystals have mixed, so the interface isn't abrupt: the barrier there is that of the mixed layer found, and not of the contact's own crystal and face, and the interface energy includes the heat of that reaction, as far as this thin cell and short search let it go"]}, "run_times": ["structure search with the learned potential PET-MAD, 2 runs (147 to 236 atoms): 636 to 1,218 s each on 16 vCPUs (AMD EPYC).", "r²SCAN relaxation in our DFT code (147 atoms): 90 s on 16 vCPUs (AMD EPYC).", "r²SCAN single point in our DFT code (147 atoms): 728 s on 16 vCPUs (AMD EPYC)."]}